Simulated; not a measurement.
{"formula": "CaO2", "space_group": "C2/c", "property": "point defect", "of": {"defect": "Ca vacancy"}, "method": {"name": "HSE06 supercell at one k-point, with the atoms held where r²SCAN left them after a search in PBEsol, and corrected for its size", "program": "VASP 6.6.1, with our DFT code for the band gap and the permittivities, and pydefect 0.10.1 for the correction"}, "notes": ["Charges from +2 to −2 were calculated, in a supercell of 72 atoms whose images lie 10.6 Å apart. There, at one mean-value k-point, away from Γ, VASP relaxed 13 defect structures with PBEsol, and then, with r²SCAN, the best at each charge that the defect held. A relaxation stops, often at its first step in the second functional, once it is predicted to gain under 4 meV more in the first or 8 meV in the second, and that gain is counted. One that runs out of steps may have up to 50 meV left. The size correction (after Kumagai and Oba) uses a static permittivity of 7.7 to 9.2 by axis.", "The remaining notes are on the crystal's structure and ground state.", "The gap in r²SCAN is typically 20 to 30% too narrow, by our tests."], "caution": "Some of these results are doubtful; see the notes after them.", "values": {"stable_charges": null, "transition_levels": null}, "structure": {"cell": {"a": 6.768, "b": 3.636, "c": 6.995, "beta": 118.15}, "sites": [["Ca", "4e", 0, 0.1422, 0.25], ["O", "8f", 0.2434, 0.1434, 0.0879]], "relaxed_in": "r²SCAN", "starting_structure": "a calculated one from the Open Quantum Materials Database"}, "ground_state": {"method": "r²SCAN", "program": "our DFT code", "energy_above_hull_meV_per_atom": 0, "magnetic_order": "none"}, "notes_on_the_results": {"notes": ["VASP then ran HSE06 on four of the defect's structures and on the perfect cell, with the atoms held. Those are the states that were stable in r²SCAN or might become so, and the hybrid hasn't tested any other charge. The valence-band top is the perfect cell's highest level, moved by r²SCAN's step from its k-point to the true top, and the gap of 5.2 eV is HSE06's by our DFT code.", "Its levels in HSE06 aren't settled, since not every run finished soundly.", "Counting from the valence-band top, the study from r²SCAN's energies, in the same gap, has (+1/0) at 0.63 eV; (0/−1) at 1.18 eV; (−1/−2) at 1.52 eV.", "These further numbers aren't settled. By HSE06's own states, at 0 and −2, (0/−2) lies 1.40 eV above the valence-band top.", "Another form of this crystal is 4 meV per atom lower, so this one may be unstable to a distortion that this supercell can't hold."], "on_the_method": {"known_error": "This sort of defect wasn't checked systematically, but donors' levels deeper than 0.1 eV were 0.3 eV from measured ones on average, and anion vacancies' 0.5 eV."}}, "run_times": {"this_property": ["Our DFT code, r²SCAN single point (6 atoms, 128 k-points): 6 s on 4 vCPUs (AMD EPYC).", "Our DFT code, HSE06 single point with band energies (6 atoms, 64 k-points, bands at 2 k-points): 16 s on 16 vCPUs (AMD EPYC).", "Our DFT code, r²SCAN single point with band energies (6 atoms, 256 k-points, bands at 4 k-points): 6 s on 4 vCPUs (AMD EPYC).", "Our DFT code, r²SCAN DFPT Γ-point phonons, permittivity and Born charges with their ground state (6 atoms, 128 k-points, further k-points of its own for the field's response): 12 s on 16 vCPUs (AMD EPYC).", "pydefect, finite-size charge corrections, 15 runs: 2 to 3 s each on 4 vCPUs, summing to 35 s.", "Its runs, timed or not, include those on the perfect crystal, and the semilocal search for the defect's structures."]}}